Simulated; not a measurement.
{"formula": "Cu2V6O15", "space_group": "P-1", "property": "lattice thermal conductivity", "of": {"temperature_K": 300}, "method": {"name": "harmonic phonons by finite displacements in r²SCAN+U", "program": "Our DFT code for the forces and phonopy 4.13 for the interpolation, with our own scripts for the force constants and sums", "known_error": "In our tests of r²SCAN, 11 of 136 crystals with a measured structure had an imaginary mode, and in 7 crystals whose lowest mode was at 20i to 73i cm⁻¹, VASP's lay within 9 cm⁻¹ of it."}, "notes": ["The electrons are smeared by 0.15 eV, which weakens any anomaly that comes from the Fermi surface.", "r²SCAN can invent an imaginary mode in a magnetic metal: in our test it gave a stable ferromagnet (hcp Co) a large one, in two programs.", "The k-points can move a metal's low modes far: in our tests a denser mesh raised one by half in one metal, and made a large imaginary one real in another.", "The spectrum is that of this magnetic state, and weak moments that the real metal lacks could hide an instability.", "Wavevectors q are in the reciprocal axes of the conventional cell.", "The remaining notes are on the crystal's structure and ground state.", "r²SCAN binds monovalent Cu in oxides too weakly against divalent Cu and the metal, by about 0.1 eV for each Cu atom in our test against measurement. So it makes Cu₂O unstable against CuO and Cu, though the real one is stable.", "r²SCAN+U can choose the wrong magnetic order, or give one to a crystal that really has none.", "A U can give moments to a compound with one d electron that really has none, as it does the metal SrVO₃, and VO₂, whose ions really pair."], "caution": "Some of these results are doubtful; see the notes after them.", "values": {"conductivity_W_per_m_K": null}, "structure": {"cell": {"a": 3.642, "b": 7.798, "c": 10.055, "alpha": 105.78, "beta": 90.5, "gamma": 103.31}, "sites": [["Cu", "2i", 0.4467, 0.0644, 0.352], ["V", "2i", 0.116, 0.2251, 0.1174], ["V", "2i", 0.2843, 0.5745, 0.4064], ["V", "2i", 0.334, 0.6642, 0.0904], ["O", "1a", 0, 0, 0], ["O", "2i", 0.1139, 0.1943, 0.2739], ["O", "2i", 0.1886, 0.3777, 0.9593], ["O", "2i", 0.2433, 0.4837, 0.5722], ["O", "2i", 0.2597, 0.5207, 0.2248], ["O", "2i", 0.3658, 0.7369, 0.9155], ["O", "2i", 0.4009, 0.7991, 0.4659], ["O", "2i", 0.435, 0.8644, 0.2048]], "relaxed_in": "r²SCAN+U (U = 1 eV on V)", "starting_structure": "a calculated one from the Materials Project"}, "ground_state": {"method": "r²SCAN+U", "program": "our DFT code", "energy_above_hull_meV_per_atom": 15, "magnetic_order": "ferromagnetic", "kind_of_order_is_decided_in_this_method": false}, "notes_on_the_results": {"notes": ["No conductivity was calculated, since the Boltzmann equation needs every phonon to be real.", "The imaginary modes weren't calculated again with more k-points, although too few can make one where the bands are steep.", "There are imaginary modes at 8 of the 8 wavevectors that were calculated. The lowest calculated mode is 523i cm⁻¹ at q = (1/2, 1/2, 1/2). It has 96% of its kinetic energy on O, and moves the atoms mostly along a. O moves furthest. So the crystal, as calculated, would distort at 0 K.", "The remaining notes are on the crystal's structure and ground state.", "The magnetic order is undecided, since the lowest states are too close to rank with confidence.", "The crystal comes out as a metal with its U, which suits insulators: a U favours moments, and an order of charges or orbitals that would open a gap can be missed."]}, "run_times": {"this_property": ["Our DFT code, r²SCAN+U single point, 325 runs (spin-polarised): from 68 s (23 atoms, 192 k-points) to 9.7 min (46 atoms, 96 k-points) on 16 vCPUs, summing to 22 h.", "phonopy, phonon spectrum and thermal properties from given force constants (23 atoms): 3 s on 4 vCPUs (AMD EPYC).", "phonopy, phonon density of states from given force constants (23 atoms): 2 s on 4 vCPUs (Intel Xeon).", "Together these used 347 vCPU-hours."]}}